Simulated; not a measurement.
{"formula": "Rb6AuI2Cl3", "space_group": "C2/m", "property": "relaxed structure and formation energy", "method": {"name": "r²SCAN+rVV10", "program": "our DFT code"}, "notes": ["A learned potential took the relaxation's first steps, and DFT finished it. No distortion of lower symmetry was looked for, except any that an order of spins or orbitals brings, so the crystal may be unstable against one.", "The values with spin–orbit coupling rest on a further run, with no atom moved. All the others leave it out. In our tests on six compounds, our DFT code and VASP differed by 0.01 eV per atom on average in the coupling's effect on the formation energy.", "The hull is built from a list of measured and predicted phases of these elements, in the same method. Most of those were relaxed by a learned potential and then loosely by DFT, which in a few left the potential's cell as it was.", "In our tests the cohesive energies of 22 transition metals missed by 0.4 eV per atom on average, and a compound carries its elements' errors in proportion.", "A label such as Rb1 counts that element's sites, in the structure's order.", "The formation energy is relative to bcc Rb, fcc Au, solid I₂ and Cl₂ molecules.", "Our list of phases has no other structure of this formula, so none was compared.", "In our tests on compounds of Rh, Ir, Pd, Pt or Au with oxygen or a halogen, the gap in r²SCAN+rVV10 was typically 30 to 50% narrower than HSE06's, which may itself be too wide."], "values": {"formation_energy_eV_per_atom": -1.719, "energy_above_hull_meV_per_atom": 35, "cohesive_energy_eV_per_atom": 3.02, "band_gap_eV": 3.68, "gap_is_direct": false, "least_direct_gap_eV": 3.77, "density_g_per_cm3": 3.68, "volume_Å3_per_atom": 40.19, "magnetic_order": "none", "formation_energy_with_spin_orbit_eV_per_atom": -1.703, "band_gap_with_spin_orbit_eV": 3.61, "least_direct_gap_with_spin_orbit_eV": 3.66, "dimensions_of_bonding": 3, "is_polar": false, "nearest_neighbours_Å": {"Rb–Cl": 3.28, "Rb–Au": 3.49, "Rb–I": 3.56}, "neighbours": {"Rb1": "3 Cl (1 at 3.28 and 2 at 3.29 Å) and 3 I (2 at 3.58 and 1 at 3.59 Å) [RbCl₃I₃ octahedron, angles 85 to 95°]", "Rb2": "3 Cl (2 at 3.28 and 1 at 3.35 Å), 1 Au at 3.49 Å and 2 I at 3.57 Å", "Rb3": "3 Cl (1 at 3.30 and 2 at 3.37 Å), 2 Au at 3.49 Å and 1 I at 3.56 Å [RbCl₃I, with angles of 89, 92, 93 and 177°]", "Au": "6 Rb at 3.49 Å [octahedron, angles 85 to 95°]", "I": "6 Rb at 3.56 to 3.59 Å", "Cl1": "6 Rb (2 at 3.28 and 4 at 3.37 Å)", "Cl2": "6 Rb at 3.28 to 3.35 Å"}, "lowest_mixture_of_other_formulas": [{"formula": "RbCl", "space_group": "Pm-3m", "share_of_atoms": 0.5, "formation_energy_eV_per_atom": -2.282, "structure_is_from": "the Materials Project"}, {"formula": "RbI", "space_group": "Fm-3m", "share_of_atoms": 0.333, "formation_energy_eV_per_atom": -1.71, "structure_is_from": "the Materials Project"}, {"formula": "RbAu", "space_group": "Cmcm", "share_of_atoms": 0.167, "formation_energy_eV_per_atom": -0.26, "structure_is_from": "Alexandria"}], "energy_above_that_mixture_meV_per_atom": 35}, "structure": {"cell": {"a": 21.171, "b": 4.826, "c": 9.727, "beta": 103.97}, "sites": [["Rb", "4i", 0.1596, 0, 0.6001], ["Rb", "4i", 0.1693, 0, 0.0633], ["Rb", "4i", 0.4929, 0, 0.2553], ["Au", "2a", 0, 0, 0], ["I", "4i", 0.334, 0, 0.6685], ["Cl", "2c", 0, 0, 0.5], ["Cl", "4i", 0.3323, 0, 0.1658]], "relaxed_in": "r²SCAN+rVV10", "before_relaxation": {"source": "a calculated one from the Alexandria database", "space_group": "C2/m", "cell": {"a": 21.755, "b": 4.942, "c": 10.009, "beta": 104.08}, "sites": [["Rb", "4i", 0.1599, 0, 0.5973], ["Rb", "4i", 0.1698, 0, 0.0643], ["Rb", "4i", 0.4941, 0, 0.257], ["Au", "2a", 0, 0, 0], ["I", "4i", 0.3336, 0, 0.6696], ["Cl", "2c", 0, 0, 0.5], ["Cl", "4i", 0.3335, 0, 0.1671]]}}, "notes_on_the_results": {"notes": ["The RbCl in the mixture lies 5 meV per atom below its usual form, which is in space group Fm-3m (COD 9009736).", "The RbAu in the mixture lies 20 meV per atom below a measured form, which is in space group Pm-3m (COD 1517938).", "No moments survive from a start with parallel spins.", "The band gap is indirect, from the zone-boundary point k = (0.5, 0.5, −0.5) to the zone-boundary point k = (1, 0, −0.5). The least direct gap lies at the zone-boundary point k = (0.5, 0.5, −0.5). Here k is in the reciprocal axes of the conventional cell."], "on_the_method": {"known_error": "On compounds with a large volume per atom in our tests, it missed measured formation enthalpies by 0.06 eV per atom and volumes by 1.7% on average. Its competing phases and elements may have used any of our builds. Put on one zero, their energies agreed within 0.13 meV per atom in nine of ten, but about one magnetic run in fifty ended in another state."}}, "run_times": {"relaxation_and_ground_state": ["The learned potential PET-MAD, first guess at the structure, which DFT may not use (12 atoms): 14 s on 4 vCPUs (AMD EPYC).", "Our DFT code, r²SCAN+rVV10 single point, 2 runs (12 atoms): 21 s (15 k-points) and 30 s (24 k-points, spin-polarised) on 4 vCPUs (Intel Xeon).", "Our DFT code, r²SCAN+rVV10 relaxation, 2 runs (12 atoms): 6 s (96 k-points, 2 steps) and 7 s (24 k-points, 6 steps) on 16 vCPUs.", "Our DFT code, r²SCAN+rVV10 single point with band energies, 2 runs (12 atoms, 24 k-points): 5 s (bands at 53 k-points) and 29 s (bands at 75 k-points) on 16 vCPUs.", "Our DFT code, r²SCAN+rVV10 single point with band energies (12 atoms, 24 k-points, bands at 15 k-points): 33 s on 4 vCPUs (Intel Xeon).", "Our DFT code, r²SCAN+rVV10+SOC single point with band energies (12 atoms, 15 k-points, bands at 11 k-points): 6 s on 16 vCPUs (AMD EPYC).", "Together these used 21 vCPU-minutes."]}}